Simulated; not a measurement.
{"formula": "CdZnGe2P4", "space_group": "I-4", "property": "point defect", "of": {"defect": "Li on Zn's site"}, "method": {"name": "r²SCAN supercell at one k-point, searched from several starting structures in PBEsol, corrected for its size, and set against HSE06's band edges", "program": "VASP 6.6.1, with our DFT code for the band edges and the permittivity, and pydefect 0.10.1 for the correction", "known_error": "Twenty-four acceptors' levels were 0.26 eV from measured ones on average, and mostly too deep; formation energies were 0.5 eV off for Schottky and Frenkel pairs, nearly all in halides, and a like calculation of neutral oxygen vacancies was 0.8 eV off."}, "notes": ["Charges from +1 to −1 were calculated, in a supercell of 48 atoms whose images lie 10.4 Å apart. There, at one mean-value k-point, away from Γ, VASP relaxed eight defect structures with PBEsol, and then, with r²SCAN, the best at each charge that the defect held. A relaxation stops, often at its first step in the second functional, once it is predicted to gain under 4 meV more in the first or 8 meV in the second, and that gain is counted. One that runs out of steps may have up to 50 meV left. The size correction (after Kumagai and Oba) uses a static permittivity of 12.8 to 12.9 by axis.", "Only the nearest neighbours are listed, so longer bonds may be left out.", "The remaining notes are on the crystal's structure and ground state.", "The gap in r²SCAN is typically 20 to 30% too narrow, by our tests."], "values": {"host_band_gap_eV": 1.84, "stable_charges": [0, -1], "transition_levels": [{"charges": "0/-1", "above_valence_band_eV": 0.03, "below_conduction_band_eV": 1.82, "kind": "shallow acceptor"}], "formation_energy_with_fermi_level_at_valence_band_top_eV": {"0": 1.07, "-1": 1.1}, "formation_energy_with_fermi_level_in_mid_gap_eV": 0.18, "growth_for_these_energies": {"favours_the_defect": "most", "chemical_potentials_from_elements_at_0_K_eV": {"Li": -1.16, "Zn": -0.9}, "in_equilibrium_with": ["the phases into which the crystal would decompose, in its place", "elemental Ge", "solid ZnGeP₂ from the Materials Project", "solid LiP₂ (structure by analogy)"]}}, "structure": {"cell": {"a": 5.594, "c": 10.817}, "sites": [["Cd", "2a", 0, 0, 0], ["Zn", "2c", 0, 0.5, 0.25], ["Ge", "2b", 0, 0, 0.5], ["Ge", "2d", 0, 0.5, 0.75], ["P", "8g", 0.2311, 0.2379, 0.6302]], "relaxed_in": "r²SCAN", "starting_structure": "a calculated one from the Open Quantum Materials Database"}, "ground_state": {"method": "r²SCAN", "program": "our DFT code", "energy_above_hull_meV_per_atom": 12, "magnetic_order": "none"}, "notes_on_the_results": {"notes": ["Aligned by the mean electrostatic potential, HSE06's valence-band top lies 0.27 eV below r²SCAN's, and its conduction-band bottom 0.19 eV above r²SCAN's, whose gap is 1.38 eV with the supercell's settings. Unless it is said below, a deep level stays put while those edges move, so its depth changes by that edge's shift.", "The level (0/−1) is shallow: no deeper state of its hole was found by a search that began in PBEsol, and a hydrogen-like model with a calculated band mass of 0.35 free-electron masses binds it by roughly 0.029 eV.", "At a charge of −1, it has 4 P at 2.40 Å, where Zn had 4 P at 2.39 Å.", "These energies put the crystal 12 meV per atom above its competing phases of other formulas, which is within the functional's error, so it is taken as level with them, which narrows the chemical potentials' range or fixes them.", "With the Fermi level less than 0.75 eV below the conduction-band bottom its energy is below zero, so it would form until it had pushed the Fermi level back."]}, "run_times": {"this_property": ["Our DFT code, r²SCAN single point (8 atoms, 4×4×4 k-mesh): 5 s on 4 vCPUs (Intel Xeon 6975P-C).", "Our DFT code, HSE06 single point with band energies (8 atoms, 5×5×5 k-mesh, bands at 2 k-points): 71 s on 16 vCPUs (AMD EPYC).", "Our DFT code, r²SCAN single point with band energies (8 atoms, 128 k-points, bands at 4 k-points): 6 s on 4 vCPUs (AMD EPYC).", "Our DFT code, r²SCAN DFPT Γ-point phonons, permittivity and Born charges with their ground state (8 atoms, 128 k-points, 9×9×9 k-mesh for the density and further k-points of its own for the field's response): 1.7 min on 16 vCPUs (AMD EPYC).", "pydefect, finite-size charge corrections, 7 runs: 2 to 3 s each on 4 vCPUs, summing to 15 s.", "Its runs, timed or not, include those on the perfect crystal, and any on an element, but not those behind its hull of competing phases."]}}